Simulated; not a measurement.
{"formula": "Cu3Au", "space_group": "Pm-3m", "property": "sound speeds, the Debye temperature, and rough estimates of the thermal conductivity", "method": {"name": "Christoffel's equation for sound, starting from the crystal as relaxed in RPBE", "program": "dft", "run_in": "RPBE", "by_quantity": ["Debye temperature, longitudinal speed of sound, transverse speed of sound: RPBE, from the elastic constants"], "in_general": "The elastic constants, from strained cells in the ground state's own method, give the speeds and the Debye temperature. Cahill's model gives the conductivity of a glass, and Slack's formula a rough one for the crystal, with no scattering calculated and the anharmonicity guessed from Poisson's ratio. In our test on 51 measured crystals, with r²SCAN's elastic constants, Slack's was typically off by a factor of 2.6, either way. The ground state's own program gives the stresses. Our own scripts fit the elastic constants to them, and apply the published formulas."}, "values": {"longitudinal_sound_speed_of_a_polycrystal_in_km/s": 3.94, "shear_sound_speed_of_a_polycrystal_in_km/s": 1.88, "Debye_mean_of_the_sound_speeds_in_km/s": 2.09, "highest_sound_speed_in_any_direction_in_km/s": 4.2, "lowest_sound_speed_in_any_direction_in_km/s": 1.43, "acoustic_impedance_of_a_polycrystal_in_MRayl": 45.4, "Debye_temperature_from_the_elastic_constants_in_K": 259, "least_lattice_thermal_conductivity_at_300_K_by_Cahill's_model_in_W/(m_K)": 0.69, "lattice_thermal_conductivity_at_300_K_by_Slack's_formula_in_W/(m_K)": null}, "structure": {"cell": {"a": 3.822}, "sites": [["Cu", "3c", 0, 0.5, 0.5], ["Au", "1a", 0, 0, 0]], "relaxed_in": "RPBE", "starting_structure": "a measured one from the Crystallography Open Database"}, "notes_on_the_results": {"notes": ["Sound, from the elastic constants by the DFT code's RPBE: in a polycrystal 3.94 km/s lengthwise and 1.88 in shear, from a bulk modulus of 125 GPa, a shear modulus of 40.9 GPa and a density of 11.53 g/cm³. Its acoustic impedance is 45.4 MRayl.", "The three waves' speeds in km/s are 3.68, 2.26 and 2.26 along a. Over all directions they range from 1.43 to 4.20.", "Debye temperature: 259 K, from a mean speed of 2.09 km/s, which is over the single crystal's directions and weights the slowest waves most.", "Cahill's model gives 0.69 W/(m K) at 300 K for the conductivity that its lattice would have as a glass, which is roughly the least that it could have.", "In RPBE it is a metal, whose electrons carry and scatter heat, so Slack's estimate is left out."]}, "run_times": {"this_calculation": ["RPBE relaxation in a fixed cell for the elastic constants, 2 runs (4 atoms, 19×19×19 k-mesh, 1 step): 7 to 10 s each on 16 vCPUs (AMD EPYC)."]}}